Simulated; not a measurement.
{"material": "amorphous Si₅₁B₂₉Ba₂₀ oxynitride with 21% N", "nominal_atomic_percent": {"B": 11.61, "Ba": 8.01, "N": 12.59, "O": 47.37, "Si": 20.42}, "how_its_cells_were_made": "The learned potential PET-MAD-S 1.6 cooled 6 melts of about 100 atoms (starting temperature 4000 to 4500 K) at 110 to 120 K/ps, with its pressure corrected to DFT's, to 45% of their starting temperature, and then to 300 K in a few ps. VASP, in r²SCAN+rVV10 without spin, then relaxed each glass's atoms and volume at 0 K. Springs kept the hot anions from pairing. So fast a quench leaves more disorder than a real glass has, and the composition may really crystallise or unmix.", "caution": "Some of these results are doubtful; see the notes after them.", "cell": "Number 5 of 6. One cell's values scatter about the glass's.", "atoms_in_the_cell": {"B": 12, "Ba": 8, "N": 12, "O": 48, "Si": 20}, "structure": {"method": "A learned potential's quench, last relaxed in r²SCAN+rVV10 by our DFT code.", "cubic_cell_side_angstrom": 11.203, "positions_angstrom": {"B": [[10.34, 7.35, 5.52], [7.79, 10.36, 8.71], [1.24, 0.6, 10.4], [9.19, 2.63, 10.38], [9.94, 0.93, 11.03], [4.64, 6.11, 9.4], [5.83, 5.68, 7.29], [7.39, 5.4, 1.23], [3.75, 10.25, 7.51], [6.72, 9.58, 2.22], [4.68, 7.79, 7.73], [0.99, 8.64, 4.25]], "Ba": [[9.59, 7.43, 2.5], [10.14, 3.19, 2.95], [0.89, 3.96, 10.03], [6.89, 8.98, 5.5], [5.31, 9.57, 10.82], [4.5, 4.09, 4.36], [6.17, 2.65, 9.24], [0.94, 8.75, 10.73]], "N": [[8.71, 3.81, 9.82], [1.78, 3.3, 2.0], [3.1, 11.18, 6.61], [2.05, 9.08, 5.08], [0.35, 7.37, 4.6], [3.9, 8.81, 7.08], [5.7, 10.47, 2.12], [6.39, 4.82, 6.4], [7.79, 9.26, 9.39], [2.13, 1.61, 10.91], [10.5, 6.48, 6.75], [7.62, 0.49, 5.29]], "O": [[4.8, 0.93, 10.59], [9.06, 4.59, 5.58], [8.06, 9.86, 2.64], [8.76, 5.4, 0.94], [0.54, 4.77, 5.26], [2.31, 5.57, 3.55], [8.36, 6.6, 9.68], [10.14, 0.13, 3.37], [3.93, 10.73, 4.04], [10.19, 2.42, 0.17], [3.33, 2.69, 5.97], [6.73, 5.15, 0.04], [7.96, 1.37, 2.7], [10.73, 3.64, 7.42], [7.81, 2.61, 6.99], [5.53, 1.54, 3.67], [0.0, 5.39, 2.32], [1.16, 1.7, 7.32], [0.59, 9.4, 3.14], [6.61, 8.21, 1.8], [11.12, 0.31, 10.45], [2.07, 10.91, 9.69], [9.63, 8.29, 0.09], [7.5, 0.15, 7.92], [8.86, 1.32, 10.05], [2.55, 6.55, 5.96], [1.27, 8.21, 7.58], [0.58, 6.33, 9.28], [5.3, 5.26, 8.56], [6.95, 5.73, 2.46], [4.27, 10.66, 8.68], [4.47, 7.45, 9.05], [3.42, 1.92, 8.52], [9.25, 8.0, 5.18], [4.07, 5.67, 10.53], [5.62, 7.31, 4.13], [4.57, 6.35, 1.83], [5.58, 7.05, 7.02], [7.28, 3.15, 4.48], [3.6, 1.19, 2.01], [10.18, 8.32, 8.73], [3.29, 8.1, 0.3], [1.06, 0.62, 1.91], [2.12, 5.8, 0.92], [9.83, 1.0, 7.18], [1.42, 0.34, 4.47], [10.71, 2.32, 5.14], [9.41, 0.11, 0.87]], "Si": [[1.44, 6.05, 4.84], [1.53, 4.92, 2.19], [2.68, 10.68, 5.04], [10.94, 2.11, 6.67], [5.84, 6.98, 2.62], [3.44, 0.79, 9.75], [3.51, 6.57, 0.61], [0.52, 11.07, 3.22], [8.29, 1.06, 6.69], [7.11, 1.55, 4.12], [2.43, 8.13, 6.44], [4.7, 0.36, 2.86], [8.86, 0.06, 2.36], [2.78, 1.66, 7.02], [2.19, 1.79, 1.43], [8.99, 8.13, 9.85], [8.29, 5.22, 10.51], [0.03, 7.22, 8.09], [10.49, 4.82, 6.33], [7.62, 3.87, 5.93]]}}, "density": {"method": "The volume that VASP's r²SCAN+rVV10 gave after the learned potential's quench.", "known_error": "It was 4% from the measured density (root mean square) in 45 oxide glasses and dense films.", "g_per_cm3": 3.22}, "thermal_conductivity": {"method": "Calculated by the harmonic theory of Allen and Feldman, in r²SCAN+rVV10 without spin, by our plane-wave PAW DFT code. That relaxed the cell's atoms again at its volume, to 0.003 eV/Å, and found its force constants by perturbation theory, at 500 eV and Γ. They were interpolated to 4×4×4 wavevectors, with the long-ranged forces of the Born charges. A mode's diffusivity sums its couplings to the others by the heat flux, and we gave that sum's delta function a Gaussian's standard deviation of 1.5 meV, which is four spacings of the lower half of the modes. The modes have Bose–Einstein statistics, and the structure is frozen at every temperature. Anharmonicity, the long free paths of sound waves, any electrons' heat and a film's interfaces are left out.", "known_error": "It usually reads low, and it failed its check on films. For about 55 bulk oxide glasses at room temperature, it gave a median 0.8 of the measured value, and 0.65 to 1.1 for eight in ten. About a quarter of those were measured as diffusivities, which we multiplied by our own heat capacities. For 19 oxide and nitride films the median was 0.8 too, but that range was 0.5 to 1.6, and it predicted the changes between one laboratory's films no better than assuming none. In–Zn and In–Ga–Zn oxides read 0.45 to 0.75, and no oxide of Hf or Zr could be checked. Other temperatures are nearly unchecked, and the cold values can be much lower still, as Si₃N₄'s was at 100 K.", "at_300_k_w_per_m_k": 0.666, "along_x_y_and_z_at_300_k_w_per_m_k": [0.691, 0.741, 0.565], "by_temperature_w_per_m_k": {"100 K": 0.339, "150 K": 0.462, "200 K": 0.551, "250 K": 0.616, "300 K": 0.666, "400 K": 0.734, "500 K": 0.777, "600 K": 0.806}}, "dielectric_response": {"method": "Perturbation theory in r²SCAN+rVV10 by our DFT code, on a shifted 2×2×2 mesh, with the ions' part from the harmonic modes at Γ. One soft mode can dominate that part in a cell.", "known_error": "These weren't themselves checked against measurements. In 356 oxide cells both constants were a median 2% above those of a method in VASP, whose static constant erred by about 25% against measured oxides. That one was 1.6 to 1.8 times too high for five of nine films with much La or Zr, and only 0.4 to 0.6 of the four highest measured constants, those of Nb₂O₅, SrTa₂O₆, LaLuO₃ and a bismuth borate.", "electronic_dielectric_constant": 2.72, "static_dielectric_constant": 8.07, "mean_born_charges_e": {"B": 2.02, "Ba": 2.65, "N": -2.07, "O": -1.76, "Si": 3.19}}, "notes_on_the_results": {"caution": ["In this cell, as last relaxed in r²SCAN+rVV10 by our DFT code, boron has only two neighbours within 2 Å at 1 of 12 sites. The learned potential's fast quench often leaves such atoms, which a real glass needn't have. In r²SCAN+rVV10, cells with them typically have a harmonic mode at 1,800 to 2,100 cm⁻¹, which cells without them lack."]}, "run_times": ["r²SCAN+rVV10 relaxation, perturbation theory with a field and Allen–Feldman sums in our DFT code (100 atoms): 420 s on 16 vCPUs (AMD EPYC)."]}